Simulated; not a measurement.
{"material": "amorphous B₅₀Si₅₀ oxide", "family": "silicate glasses and oxynitrides", "design": {"base": "Si", "second": "B", "second_percent": 50, "third": null, "third_percent": 0, "fourth": null, "fourth_percent": 0, "nitrogen": 0}, "nominal_atomic_percent": {"B": 18.18, "O": 63.64, "Si": 18.18}, "method": "The learned potential PET-MAD-S 1.6 cooled 6 melts of about 99 atoms (starting temperature 4300 to 4500 K) at 120 K/ps, with its pressure corrected to DFT's, to 45% of their starting temperature, and then to 300 K in a few ps. r²SCAN+rVV10 then relaxed each glass's atoms and volume at 0 K. Springs kept the hot anions from pairing. So fast a quench leaves more disorder than a real glass has, and the composition may really crystallise or unmix. VASP then calculated the cells in r²SCAN+rVV10 at one k-point, without spin. A cell counts as relaxed if no force is over 0.15 eV/Å. A learned potential proposes how the ions follow a strain or a field, and directions in which it slides are pinned. That can leave one cell's modulus a fifth too high. The moduli are Voigt's averages, an upper bound. Neighbours are counted within 1.32 times the cation's usual distance to its three nearest anions, and their means are over the cations. The mean bond length averages each kind of bond's median. The formation energy is from the elements' crystals and molecules, whose runs had their own cutoff and k-meshes, with no correction. The electrons' responses are plain r²SCAN's. The spectrum is of independent electrons on a finer mesh, with the empty bands raised by HSE06's shift. Tauc's line is fitted where α is 30,000 to 200,000 per cm, and no gap is given where it ends well below the cells' lowest transitions. The index is at 633 nm, from ε∞ in a finite field, with that spectrum's dispersion.", "check_against_measurements": {"summary": "Against measurements on dense films and bulk glasses of oxides and oxynitrides, this method's mean error, and its root-mean-square error in a change, were: density 1% low and 5% (45 cases); Young's modulus 18% low and 21% (29 cases); index 1% high and 3% (34 cases); dielectric constant κ 3% low and 37% (76 cases); Tauc gap 13% low and 23% (31 cases, and 1 with no value). Over amorphous materials of all sorts, they were 1% high and 2% for 50 bond lengths, and 1% high and 13% for 53 coordination numbers. No formation energy or thermal conductivity was compared.", "properties": {"density": {"bar": "met", "least_change_taken_as_resolved": "12%"}, "Young's modulus": {"bar": "missed, with an error in a change of 21% (23% among films), against a bar of 11% and 64% for predicting no change", "least_change_taken_as_resolved": "26%"}, "refractive index": {"bar": "missed, with an error in a change of 4.1% among films, against a bar of 3.5% and 19% for predicting no change", "least_change_taken_as_resolved": "7%"}, "dielectric constant κ": {"bar": "missed, with an error in a change of 37% (45% among films), against a bar of 15% and 90% for predicting no change", "least_change_taken_as_resolved": "57%"}, "Tauc gap": {"bar": "missed, with an error in a change of 23%, against a bar of 9% and 39% for predicting no change", "least_change_taken_as_resolved": "26%"}, "mean bond length": {"bar": "missed, with an error in a change of 2.7% among films, against a bar of 2% and 22% for predicting no change", "least_change_taken_as_resolved": "4%"}, "mean coordination number": {"bar": "missed, with an error in a change of 13% (15% among films), against a bar of 10% and 69% for predicting no change", "least_change_taken_as_resolved": "17%"}}}, "density_g_per_cm3": {"mean": 2.016, "standard_error": 0.028, "cells": 6}, "youngs_modulus_gpa": {"mean": 35.546, "standard_error": 2.159, "cells": 6}, "refractive_index": {"mean": 1.462, "standard_error": 0.006, "cells": 4}, "static_dielectric_constant": {"mean": 3.691, "standard_error": 0.096, "cells": 4}, "tauc_gap_ev": {"mean": 8.157, "standard_error": 0.067, "cells": 4}, "mean_coordination": {"mean": 3.5, "standard_error": 0.007, "cells": 6}, "mean_bond_length_angstrom": {"mean": 1.511, "standard_error": 0.001, "cells": 6}, "formation_energy_ev_per_atom": {"mean": -2.744, "standard_error": 0.007, "cells": 6}, "reuss_lower_bound_on_youngs_modulus_gpa": 27.672, "neighbours": {"B": {"O": {"number": 3.0, "median_distance_angstrom": 1.367}}, "O": {"B": {"number": 0.857, "median_distance_angstrom": 1.367}, "Si": {"number": 1.143, "median_distance_angstrom": 1.618}}, "Si": {"O": {"number": 4.0, "median_distance_angstrom": 1.618}}}, "spectrum": {"note": "Near and below the gap it includes the defect states that so fast a quench leaves.", "photon_energy_ev": [7.2, 7.7, 8.2, 8.7, 9.2, 9.7, 10.2, 10.7, 11.2], "epsilon_2": [0.001, 0.008, 0.044, 0.147, 0.475, 1.035, 1.524, 1.729, 1.714]}, "notes_on_the_results": {"remarks": ["HSE06's highest filled and lowest empty levels at Γ, which may be a defect's, lie 7.53, 6.76, 7.17, 7.13 eV apart in the cells. It puts the six levels on each side of the gap 1.14 eV further apart, on average, than r²SCAN does.", "Tauc's line is fitted to the cells' mean r²SCAN spectrum of independent electrons, raised by that much, where α is 30,000 to 200,000 cm⁻¹. α first reaches 10,000 cm⁻¹ at 8.20 eV and 100,000 cm⁻¹ at 9.15 eV.", "The cells' own indices are 1.453, 1.455, 1.479, 1.460, and those cells' mean density is 2.045 g/cm³."]}, "run_times": ["melt and quench on the learned potential PET-MAD-S 1.6, 6 runs (99 atoms): 2,762 to 7,239 s each on 4 vCPUs (AMD EPYC, Intel Xeon).", "r²SCAN+rVV10 relaxation in VASP, 6 runs (99 atoms): 215 to 716 s each on 16 vCPUs (AMD EPYC, Intel Xeon).", "r²SCAN response to a field in VASP, 4 runs (99 atoms): 740 to 1,401 s each on 16 vCPUs (AMD EPYC, Intel Xeon).", "r²SCAN response to a field in VASP (again, by damped steps, as the Born charges had missed their sum rule), 3 runs (99 atoms): 1,922 to 1,981 s each on 16 vCPUs (AMD EPYC).", "r²SCAN+rVV10 force constants in VASP, 4 runs (99 atoms): 458 to 884 s each on 16 vCPUs (AMD EPYC, Intel Xeon).", "r²SCAN+rVV10 elastic constants in VASP, 6 runs (99 atoms): 448 to 1,184 s each on 16 vCPUs (AMD EPYC, Intel Xeon).", "HSE06 levels in VASP, 4 runs (99 atoms): 83 to 124 s each on 16 vCPUs (AMD EPYC, Intel Xeon).", "r²SCAN optical spectrum in VASP, 4 runs (99 atoms): 341 to 618 s each on 16 vCPUs (AMD EPYC, Intel Xeon)."]}